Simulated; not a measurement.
{"formula": "CrCl3", "space_group": "C2/m", "property": "relaxed structure and ground state", "method": {"name": "optB86b-vdW", "program": "VASP 6.6.1", "in_general": "The crystal is relaxed with density functional theory in VASP, a plane-wave PAW code, using optB86b-vdW, a nonlocal van der Waals functional, with spin. DFT starts from a learned potential's guess (PET-MAD or PET-OMat) where that lies near the starting structure, and from the starting structure too where the guess goes far. A few collinear magnetic orders are tried wherever a moment survives, and the relaxation keeps the starting symmetry unless such an order lowers it. All this is at 0 K, for perfectly ordered crystals, without zero-point energy, spin–orbit coupling or a Hubbard U. VASP gives the energies, forces and stresses, and our own optimiser moves the atoms and the cell, with the stress corrected for the finite cutoff.", "caveats": ["This functional's exchange is a GGA's, which makes a magnetic insulator's gap far too narrow, or closes it. In our test rev-vdW-DF2 gave NiCl₂ 1.0 eV, where HSE06 gave 4.2.", "An early structure has it in P3₂12. This is the accepted one at room temperature, in C2/m."]}, "notes": ["This functional's exchange is a GGA's, which makes a magnetic insulator's gap far too narrow, or closes it. In our test rev-vdW-DF2 gave NiCl₂ 1.0 eV, where HSE06 gave 4.2."], "caution": "Some of these results are doubtful; see the notes after them.", "structure": {"cell": {"a": 5.959, "b": 10.318, "c": 6.075, "beta": 108.53}, "sites": [["Cr", "4g", 0, 0.1666, 0], ["Cl", "4i", 0.2212, 0, 0.2329], ["Cl", "8j", 0.2508, 0.3237, 0.2304]], "relaxed_in": "optB86b-vdW", "starting_structure": "a calculated one from the Materials Project", "before_relaxation": {"space_group": "C2/m", "cell": {"a": 6, "b": 10.383, "c": 6.29, "beta": 107.49}, "sites": [["Cr", "4g", 0, 0.1667, 0], ["Cl", "4i", 0.2135, 0, 0.2234], ["Cl", "8j", 0.2481, 0.3222, 0.2224]]}}, "values": {"volume_Å3_per_atom": 22.14, "density_g_per_cm3": 2.97, "formation_energy_eV_per_atom": -1.339, "band_gap_eV": 1.56, "least_direct_gap_eV": 1.66, "magnetic_order": "ferromagnetic", "net_spin_moment_μB_per_formula_unit": 3.0, "largest_atomic_spin_moment_μB": 2.66}, "notes_on_the_results": {"notes": ["Relaxed CrCl₃: space group C2/m, 8 atoms in the primitive cell, 22.14 Å³ per atom, 2.97 g/cm³", "Neighbours: Cr has 6 Cl (4 at 2.34 and 2 at 2.35 Å) [CrCl₆ octahedron, angles 86 to 93°]. Cl1 has 2 Cr at 2.35 Å (94° apart). Cl2 has 2 Cr at 2.34 Å (94° apart). The shortest Cr–Cr distance is 3.44 Å.", "The strongest bonds, judged by their lengths, form layers, and the shortest contact between those is Cl–Cl at 3.61 Å.", "Formation energy: −1.339 eV per atom, from antiferromagnetic bcc Cr (space group Im-3m) and Cl₂ molecules.", "Magnetism: undecided, since the lowest states are too close to rank with confidence. One has opposed spins and no net moment, and the results here are for another, which is ferromagnetic, with a net moment of 3.00 μB per formula unit (μ₀M = 0.395 T). The moments within atomic spheres, whose radii are about 0.4 of each atom's shortest bond and so grow with it, are Cr 2.66 μB.", "No state is clearly lower than this one, of those found from 15 collinear starts. On the structure relaxed from parallel spins, rougher runs with fewer k-points give the states these energies in meV per Cr, by the share of Cr–Cr pairs that are opposed: none at 3.44 Å, half at 6.07 Å and half at 6.10 Å, −0.2; none at 3.44 Å, all at 6.07 Å and all at 6.10 Å, −0.2; parallel, 0; 1/3 at 3.44 Å, none at 6.07 Å and none at 6.10 Å, +2.5; all at 3.44 Å, all at 6.07 Å and none at 6.10 Å, +7.3. With each relaxed and with the full k-points, the best other state lies 0.1 meV per Cr lower. That is within these runs' error, and here parallel spins are shown. The gap depends on the order: in optB86b-vdW and on the same k-points, the other state, with opposed spins and no net moment, has a gap that is 0.06 eV wider. In the rougher runs, an opposed order at +2.7 meV per Cr has a gap in optB86b-vdW that is 0.25 eV wider than parallel spins'. The list leaves out further states, from +2.7 up.", "Band gap (optB86b-vdW): 1.56 eV, indirect, from the zone-boundary point k = (0, 1, 0) to a point near k = (0.14, 1, 0.36). Both edges belong to the majority spin. The least direct gap within one spin is 1.66 eV, at the zone-boundary point k = (0, 1, 0). Here k is in the reciprocal axes of the conventional cell."]}, "run_times": {"this_calculation": ["VASP, optB86b-vdW single point, 9 runs (8 atoms, light settings): from 22 s (3×3×3 k-mesh) to 73 s (3×3×3 k-mesh, spin-polarised) on 16 vCPUs, summing to 6.7 min.", "VASP, optB86b-vdW single point, 12 runs (spin-polarised, light settings): from 48 s (16 atoms, 12 k-points) to 4.9 min (32 atoms, 6 k-points) on 32 vCPUs, summing to 20 min.", "The learned potential PET-OMat, finite-difference Hessian to precondition DFT's relaxation, 5 runs: from 9 s (8 atoms) to 14 s (32 atoms) on 4 vCPUs (AMD EPYC), summing to 58 s.", "VASP, optB86b-vdW relaxation, 4 runs (8 atoms, spin-polarised): from 2.8 min (3×3×3 k-mesh, 3 steps) to 9.2 min (3×3×3 k-mesh, 7 steps) on 16 vCPUs (AMD EPYC), summing to 24 min.", "VASP, optB86b-vdW relaxation (32 atoms, 30 k-points, spin-polarised, 3 steps): 22 min on 32 vCPUs (AMD EPYC).", "VASP, optB86b-vdW single point with band energies (8 atoms, 120 k-points, bands at 142 k-points, spin-polarised): 4.4 min on 16 vCPUs (Intel Xeon).", "Together these used 32 vCPU-hours."]}}